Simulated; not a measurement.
{"property": "how strain changes a hop's barrier", "host": "wurtzite AlN", "formula": "AlN", "defect": "an interstitial Cl", "symbol": "Cl_i", "method": "Plane-wave PAW DFT, in a supercell of 160 sites with one k-point away from Γ, Gaussian smearing of 0.01 eV and no symmetry, at 0 K and without vibrations, dispersion or spin–orbit coupling. The starts are the lowest form and the highest saddle of the lowest path for long-range travel that a search with elastic bands had found in r²SCAN, without strain and with an older build. r²SCAN relaxed the atoms to 0.005 eV/Å without strain, and to 0.01 at each strain of the series. The saddle, to twice those forces, came from a minimum-mode search that tested its curvature and order once but not its ends, and was mostly followed by relaxations across that mode and our own Newton steps along it. HSE06 and PBEsol each moved the atoms again, without strain. Each method has its own lattice and elastic constants, and its cutoff's middle is 570 eV in r²SCAN, 510 eV in HSE06 and 510 eV in PBEsol. Each relaxed cell was searched for lower electronic states. A strained one starts from the unstrained structure and magnetic order, so another form may come lower under strain. Dipoles come from the stress less the perfect supercell's, averaged over the defect's own symmetry. Charged formation energies have Kumagai and Oba's correction, with r²SCAN's static permittivity and its slope in the strain. Their dipoles take the band edge's own slope, in place of the program's estimated offset. A barrier is a plain difference of energies.", "known_error": "This kind missed its check against measurements. The main methods missed five measured migration volumes, all small, by 93% of their mean size on average. Only one was in a host with a gap, germanium, where r²SCAN has the right sign but over twice the size. No saddle's anisotropy was checked. A migration volume can depend on the supercell's size, mostly in oxides and Ge. In r²SCAN a larger supercell changed 13 of 77 migration volumes by over 10% and 0.5 Å³, with a median of 19% among those. Ten of them were among the 32 in oxides, and two among the five in Ge.", "definitions": "Strain and stress are positive in tension. The conventional cell's a lies along x and its b in the plane of x and y, and tensors are listed as xx, yy, zz, yz, xz and xy. The elastic dipole is minus the formation energy's slope in the strain, with the atoms' chemical potentials fixed. The relaxation volume is that energy's slope in the pressure, where 1 Å³ is 6.24 meV/GPa. It's the crystal's change of volume at a fixed number of sites. An atom's listed neighbours are only its nearest, and may leave out bonds that are over about a tenth longer. A charged defect's values depend on where its electrons go, and have the Fermi level tied to the valence band's top unless they name the conduction band. Where a strain splits either edge, dipoles and slopes take its mean. The barrier is the saddle's energy over the lowest form's, which needn't lie beside it, and leaves out the defect's formation. The migration dipole is the saddle's less the mean over the lowest form's orientations, and a positive migration volume means that pressure raises the barrier. Under biaxial strain the crystal is a film on the named plane with a free face, and under uniaxial stress a bar along the named direction with free sides, both by linear elasticity. Slopes are for the printed orientation under each equivalent plane or direction. The series takes at each sign the one that lowers the energy most, as if the defect could turn, and does so for the form and the saddle separately, so it gives the easiest copy of this hop, which needn't be enough for long-range travel. The barrier's slopes hold only while a strain splits the lowest form's orientations by less than kT.", "notes": ["This charge needn't be the stable one at a given Fermi level.", "The series changes the barrier by more than the margin at which the search met another saddle on this path and another form. No such rival was strained, so at the larger strains this needn't be the barrier to travel.", "At a biaxial strain of +1% in r²SCAN, the lowest form may have changed its form, as an atom moved 0.31 Å and its energy is 24 meV higher than the stresses account for.", "At a biaxial strain of +2% in r²SCAN, the lowest form may have changed its form, as an atom moved 0.36 Å."], "host_crystal": {"space_group": "P6_3mc", "a_b_c_Å": {"r²SCAN": [3.107, 3.107, 4.979], "HSE06": [3.105, 3.105, 4.968], "PBEsol": [3.113, 3.113, 4.982]}, "volume_per_atom_Å3": {"r²SCAN": 10.41, "HSE06": 10.37, "PBEsol": 10.45}, "bulk_modulus_GPa": {"r²SCAN": 210, "HSE06": 212, "PBEsol": 200}, "elastic_constants_in_r²SCAN_GPa": {"C11": 407, "C12": 137, "C13": 105, "C33": 383, "C44": 123, "C66": 135}, "band_gap_eV": {"r²SCAN": 4.91, "HSE06": 5.62, "PBEsol": 4.11}, "gap_under_pressure_meV_per_GPa": {"r²SCAN": 42.1, "HSE06": 43.7, "PBEsol": 41.2}}, "lowest_form": {"charge": 1, "net_spin_μB": 0, "structure_in_r²SCAN": {"point_group_within_0.1_Å": "m", "in_words": "One Cl lies between the sites, with 1 N at 1.69 Å and 2 Al at 2.13 to 2.21 Å. One Al lies between the sites, with 4 N at 1.86 to 1.99 Å, 1 Cl at 2.13 Å and 3 Al at 2.53 to 2.60 Å. One N has 1 Cl at 1.69 Å and 2 Al at 1.87 Å, and lies 0.66 Å from a site of N, which in the perfect crystal has 4 neighbours at a mean 1.89 Å. A site of Al, which in the perfect crystal has 4 neighbours at a mean 1.89 Å, is empty, with 3 N at 2.03 to 2.06 Å and 1 N at 2.55 Å from its middle.", "nearest_atoms_Å": ["Al 0.14 -0.08 -1.65", "N 0.19 -0.11 1.91", "Cl -0.41 0.24 0.38", "N 1.72 0.87 -1.42", "N 0.11 -1.92 -1.42", "Al 0.11 -1.98 2.01", "Al 1.76 0.90 2.02", "N -1.55 0.90 -1.46", "N 0.10 -0.06 -3.64", "Al -1.64 0.95 2.07", "Al 1.78 0.93 -3.30", "Al 0.09 -2.00 -3.30", "Al -1.58 0.92 -3.32"]}, "Bader_charges_and_volumes_in_r²SCAN": "Cl -0.35 e and 15.4 Å³; Al +2.51 e and 3.3 Å³; N -1.67 e and 12.9 Å³; the perfect host's Al +2.50 e and 3.7 Å³; the perfect host's N -2.50 e and 17.1 Å³", "elastic_dipole_eV": {"r²SCAN": [15.9, 12.4, 35.8, 1.3, -2.3, -3.0], "HSE06": [15.6, 12.0, 35.4, 1.3, -2.3, -3.1], "PBEsol": [14.5, 11.3, 33.9, 1.4, -2.5, -2.8]}, "relaxation_volume_Å3": {"r²SCAN": 17.0, "HSE06": 16.6, "PBEsol": 16.7}, "relaxation_volume_with_the_Fermi_level_at_the_conduction_band_Å3": {"r²SCAN": 23.8, "HSE06": 23.6, "PBEsol": 23.3}}, "saddle": {"charge": 1, "net_spin_μB": 0, "structure_in_r²SCAN": {"point_group_within_0.1_Å": "m", "in_words": "One Cl lies between the sites, with 1 N at 1.76 Å, 1 Al at 2.05 Å, 1 N at 2.09 Å and 1 Al at 2.31 Å. One Al lies between the sites, with 2 N at 1.76 Å and 1 Cl at 2.05 Å. A site of Al, which in the perfect crystal has 4 neighbours at a mean 1.89 Å, is empty, with 3 N at 2.15 to 2.18 Å and 1 N at 2.44 Å from its middle. The host's other largest moves are N by 0.55 Å.", "nearest_atoms_Å": ["Al 0.77 -0.46 -0.45", "Cl -0.83 0.49 0.43", "N -1.93 1.13 -0.78", "N 1.86 0.91 -0.68", "N 0.14 -2.08 -0.68", "N 0.15 -0.09 2.19", "Al -1.52 0.88 2.60"]}, "Bader_charges_and_volumes_in_r²SCAN": "Cl -0.41 e and 15.3 Å³; Al +2.46 e and 4.0 Å³", "elastic_dipole_eV": {"r²SCAN": [26.3, 21.3, 25.6, 0.2, -0.3, -4.3], "HSE06": [26.1, 21.2, 24.4, 0.2, -0.3, -4.3], "PBEsol": [24.1, 19.9, 24.6, 0.2, -0.4, -3.6]}, "relaxation_volume_Å3": {"r²SCAN": 18.7, "HSE06": 18.1, "PBEsol": 18.4}, "relaxation_volume_with_the_Fermi_level_at_the_conduction_band_Å3": {"r²SCAN": 25.5, "HSE06": 25.1, "PBEsol": 25.0}}, "hop": {"largest_moves_between_its_ends": "Al by (-0.7, 0.4, -1.2) Å and Cl by (0.5, -0.3, 0.8) Å", "barrier_eV": {"r²SCAN": 1.51, "HSE06": 1.57, "PBEsol": 1.37}, "migration_dipole_eV": {"r²SCAN": [12.2, 7.2, -10.2, 0.2, -0.3, -4.3], "HSE06": [12.2, 7.3, -11.0, 0.2, -0.3, -4.3], "PBEsol": [11.2, 7.0, -9.3, 0.2, -0.4, -3.6]}, "migration_volume_Å3": {"r²SCAN": 1.7, "HSE06": 1.5, "PBEsol": 1.7}, "slopes_of_the_barrier": {"meV_per_%_of_biaxial_strain": {"(0 0 1)": {"r²SCAN": -250, "HSE06": -259, "PBEsol": -239}}, "meV_per_%_of_strain_under_uniaxial_stress": {"[1 0 0], [0 1 0]": {"r²SCAN": -121, "HSE06": -124, "PBEsol": -111}, "[1 1 0]": {"r²SCAN": -25, "HSE06": -29, "PBEsol": -29}}}, "classical_rates_with_an_assumed_prefactor_of_1e13_per_s": {"at_400_°C": {"log10_of_hops_per_s": {"r²SCAN": 1.7, "HSE06": 1.3, "PBEsol": 2.8}, "factor_at_1_GPa_of_pressure": {"r²SCAN": 0.84, "HSE06": 0.85, "PBEsol": 0.83}, "range_of_the_methods_in_decades": 1.5}, "at_1000_°C": {"log10_of_hops_per_s": {"r²SCAN": 7.0, "HSE06": 6.8, "PBEsol": 7.6}, "factor_at_1_GPa_of_pressure": {"r²SCAN": 0.91, "HSE06": 0.92, "PBEsol": 0.91}, "range_of_the_methods_in_decades": 0.8}}}, "agreement_of_the_methods": "Each of the defect's volumes and slopes has 3 methods. Of the 8 that aren't close to zero, they agree on every sign, and their range is a median 6% of the largest size.", "series_in_r²SCAN": {"hydrostatic_pressure": {"volume_change_%": [-1.5, 0.0, 1.5], "pressure_GPa": [3.24, 0.0, -3.05], "lowest_form": {"mean_distance_from_Cl_to_its_1_nearest_N_Å": [1.682, 1.686, 1.69]}, "saddle": {"mean_distance_from_Cl_to_its_1_nearest_N_Å": [1.753, 1.761, 1.769]}, "barrier_eV": [1.543, 1.51, 1.477]}, "biaxial_strain_on_(0 0 1)": {"strain_%": [-2.0, -1.0, 0.0, 1.0, 2.0], "stress_GPa": [-10.58, -5.08, 0.0, 4.68, 8.97], "volume_change_per_unit_strain": 1.45, "lowest_form": {"mean_distance_from_Cl_to_its_1_nearest_N_Å": [1.68, 1.684, 1.686, 1.663, 1.663]}, "saddle": {"mean_distance_from_Cl_to_its_1_nearest_N_Å": [1.787, 1.774, 1.761, 1.753, 1.747]}, "barrier_eV": [2.037, 1.769, 1.51, 1.324, 1.269]}, "uniaxial_stress_along_[1 0 0]_unless_another_is_named": {"strain_%": [-1.0, 0.0, 1.0], "stress_GPa": [-3.56, 0.0, 3.39], "volume_change_per_unit_strain": 0.52, "lowest_form": {"direction": ["[1 1 0]", null, "[1 0 0]"], "mean_distance_from_Cl_to_its_1_nearest_N_Å": [1.685, 1.686, 1.685]}, "saddle": {"direction": ["[1 1 0]", null, "[1 0 0]"], "mean_distance_from_Cl_to_its_1_nearest_N_Å": [1.761, 1.761, 1.755]}, "barrier_eV": [1.579, 1.51, 1.41]}}, "run_times": ["r²SCAN relaxation and search for lower states of the perfect supercell, in the DFT code (160 atoms): 79 s on 8 vCPUs (AMD EPYC).", "r²SCAN relaxation and search for lower states, in the DFT code (161 atoms): 79 s on 8 vCPUs (AMD EPYC).", "r²SCAN relaxations and searches for lower states under strain of the perfect supercell, in the DFT code, 4 runs (160 atoms): 119 to 241 s each on 8 vCPUs (AMD EPYC).", "r²SCAN relaxations and searches for lower states under strain, in the DFT code (161 atoms): 571 s on 8 vCPUs (AMD EPYC).", "r²SCAN saddle search and search for lower states, in the DFT code (161 atoms): 320 s on 8 vCPUs (AMD EPYC).", "r²SCAN saddle searches and searches for lower states under strain, in the DFT code (161 atoms): 559 s on 8 vCPUs (AMD EPYC).", "HSE06 relaxation and search for lower states of the perfect supercell, in the DFT code (160 atoms): 27 s on one H200.", "HSE06 relaxation and search for lower states, in the DFT code (161 atoms): 25 s on one H100.", "HSE06 saddle search and search for lower states, in the DFT code (161 atoms): 28 s on one H200.", "PBEsol relaxation and search for lower states of the perfect supercell, in the DFT code (160 atoms): 36 s on 8 vCPUs (AMD EPYC).", "PBEsol relaxation and search for lower states, in the DFT code (161 atoms): 53 s on 8 vCPUs (AMD EPYC).", "PBEsol saddle search and search for lower states, in the DFT code (161 atoms): 61 s on 8 vCPUs (AMD EPYC)."]}